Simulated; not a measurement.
{"formula": "RaCo(SO4)2", "space_group": "P-1", "property": "magnetic ground state among collinear orders", "method": {"name": "r²SCAN+U (U = 2.3 eV on Co)", "program": "dft", "known_error": "On oxides and halides with a U in our tests, it told rightly whether a magnet has a net moment or is an antiferromagnet in 158 of 184, missed measured ordered moments by 0.3 μB on average, and gave an order to 10 of 11 that really have none."}, "notes": ["The moments are spins alone, and a site's is that within a sphere whose radius is about 0.4 of its atom's shortest bond.", "The values with spin–orbit coupling rest on a further run, with no atom moved and the spins started along c. All the others leave it out.", "The crystal's structure is within 0.1 Å of space group C2/m.", "Nearly all the compounds of Ra from which the hull is built are copies of like elements' compounds, so a missing competing phase is likelier than usual.", "In our tests on oxides, the gap in r²SCAN with a U missed measured ones by 0.5 eV on average, and was about as often too wide as too narrow.", "With a U, an order of the d orbitals can distort a crystal far more than it really does."], "caution": "Some of these results are doubtful; see the notes after them.", "structure": {"cell": {"a": 4.907, "b": 4.924, "c": 7.971, "alpha": 85.53, "beta": 85.1, "gamma": 64.75}, "sites": [["Ra", "1a", 0, 0, 0], ["Co", "1b", 0, 0, 0.5], ["S", "2i", 0.3732, 0.375, 0.2955], ["O", "2i", 0.2386, 0.708, 0.3073], ["O", "2i", 0.2442, 0.2416, 0.4301], ["O", "2i", 0.2947, 0.7453, 0.6922], ["O", "2i", 0.3199, 0.315, 0.1235]], "relaxed_in": "r²SCAN+U (U = 2.3 eV on Co)", "starting_structure": "a guess, made by putting other elements into a structure that a learned potential had relaxed, and scaling its cell"}, "values": {"magnetic_order": "antiferromagnetic", "kind_of_order_is_decided_in_this_method": true, "net_moment_μB_per_formula_unit": 0.0, "site_moments_μB": {"Co": [2.64, -2.64]}, "with_spin_orbit": {"sizes_of_spin_moments_μB": {"Co": 2.63}}, "without_it_on_the_same_k_points": {"sizes_of_spin_moments_μB": {"Co": 2.64}}, "list_of_orders": [{"order": "the ground state's order (spins opposed in all of the Co–Co pairs at 4.91 Å, none at 4.92 Å and all at 7.97 Å)", "energy_meV_per_magnetic_atom": -1.7}, {"order": "spins opposed in all of the Co–Co pairs at 4.91 Å, none at 4.92 Å and none at 7.97 Å", "energy_meV_per_magnetic_atom": -1.6}, {"order": "spins opposed in none of the Co–Co pairs at 4.91 Å, all at 4.92 Å and all at 7.97 Å", "energy_meV_per_magnetic_atom": -1.5}, {"order": "spins opposed in none of the Co–Co pairs at 4.91 Å, all at 4.92 Å and none at 7.97 Å", "energy_meV_per_magnetic_atom": -1.5}, {"order": "parallel spins", "energy_meV_per_magnetic_atom": 0}]}, "ground_state": {"method": "r²SCAN+U", "program": "dft", "energy_above_hull_meV_per_atom": 20}, "notes_on_the_results": {"notes": ["By their coarse meshes of k-points, the list's energies can be several meV off.", "The crystal's relaxation began in space group C2/m with 12 atoms in the primitive cell, and didn't keep that symmetry.", "Spins are opposed in all of the Co–Co pairs at 4.91 Å and in none at 4.92 Å. The spins form alternating (101) layers, 4.0 Å apart.", "This is the lowest state found from nine collinear starts. The list's distances and energies, per Co, are from rougher runs with fewer k-points, on the structure relaxed from parallel spins. With the full k-points, and relaxed only where that promised a gain, this state lies 1.6 meV per Co below parallel spins. Relaxing this order promised next to no gain, so its structure is the one to which the parallel start relaxed. The list leaves out further states, from 0.0 up.", "The electrons with a U may settle in several states, and this is the lowest that a search found in this cell. The orbitals with a U have less symmetry than the starting structure, and the atoms were free to follow."]}}